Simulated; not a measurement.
{"material": "amorphous Si₆₇B₂₁H₁₂ at 2.285 g/cm³", "nominal_atomic_percent": {"B": 21.0, "H": 12.0, "Si": 67.0}, "how_its_cells_were_made": "Learned potentials (NEPs) cooled 6 melts of about 109 atoms (starting temperature 2200 to 2500 K) at 5.2 to 320 K/ps, at the stated density. Of several coolings of each, the amorphous one of lowest energy was annealed by the learned potential PET-MAD. The amorphous ones were 6 from NEP89. VASP, in r²SCAN+rVV10 without spin, then relaxed each glass's atoms at 0 K. Springs hindered gas molecules from forming while it was hot. The density is an input. So fast a quench leaves far more dangling bonds than a real film has, and the composition may really crystallise or unmix.", "cell": "Number 2 of 6. One cell's values scatter about the glass's.", "atoms_in_the_cell": {"B": 23, "H": 13, "Si": 73}, "structure": {"method": "A learned potential's quench, last relaxed in r²SCAN+rVV10 by our DFT code.", "cubic_cell_side_angstrom": 11.888, "positions_angstrom": {"B": [[7.99, 6.88, 10.97], [11.66, 10.6, 6.76], [9.99, 10.42, 6.17], [6.69, 7.16, 9.81], [6.45, 7.42, 11.54], [5.97, 5.58, 9.41], [9.02, 11.69, 7.07], [8.11, 5.16, 11.29], [8.44, 1.77, 4.37], [10.68, 0.14, 6.52], [7.27, 2.41, 3.24], [6.39, 9.16, 0.56], [7.32, 6.22, 0.57], [7.72, 5.75, 9.67], [6.23, 3.8, 6.35], [5.58, 6.06, 0.35], [10.08, 0.71, 8.05], [5.28, 4.91, 10.9], [6.87, 4.36, 10.33], [11.73, 0.19, 7.91], [0.73, 1.45, 0.62], [6.62, 4.66, 0.16], [5.17, 6.65, 10.59]], "H": [[10.68, 0.35, 11.03], [4.15, 7.23, 10.37], [6.58, 3.79, 0.96], [6.65, 10.37, 8.69], [6.69, 8.07, 9.04], [5.92, 8.61, 11.41], [7.78, 6.47, 1.63], [9.16, 4.64, 11.54], [10.91, 0.16, 8.96], [7.57, 9.39, 0.55], [9.7, 10.32, 5.0], [10.89, 0.87, 5.59], [10.91, 3.84, 0.79]], "Si": [[8.19, 5.75, 4.26], [2.15, 6.89, 8.08], [9.38, 11.53, 11.26], [3.16, 10.59, 0.46], [8.56, 2.48, 1.73], [5.42, 8.76, 2.3], [1.85, 4.97, 0.04], [0.16, 3.3, 11.87], [10.56, 8.39, 6.22], [4.36, 10.24, 3.81], [7.34, 2.57, 9.66], [0.6, 10.74, 3.1], [10.22, 2.04, 3.38], [1.49, 1.42, 7.95], [5.37, 5.12, 7.56], [10.23, 5.93, 3.06], [1.74, 8.81, 11.65], [3.7, 3.74, 11.18], [9.55, 3.89, 6.79], [7.3, 8.88, 3.93], [1.64, 10.43, 9.91], [7.83, 3.66, 5.2], [7.24, 0.37, 2.63], [5.07, 4.33, 4.76], [2.92, 3.82, 5.31], [9.29, 11.3, 1.72], [2.26, 1.75, 1.95], [9.76, 7.69, 11.04], [2.78, 11.44, 2.61], [1.96, 0.44, 11.24], [11.58, 4.66, 5.94], [5.39, 11.0, 9.29], [2.77, 8.88, 4.94], [4.05, 1.72, 5.19], [7.9, 1.43, 11.55], [11.04, 6.24, 9.72], [4.63, 6.55, 2.03], [11.57, 6.85, 4.76], [11.43, 3.98, 3.69], [9.04, 5.72, 8.16], [5.87, 6.4, 4.04], [2.71, 0.15, 6.39], [6.5, 11.01, 4.46], [2.48, 5.68, 2.21], [8.74, 6.94, 6.23], [7.64, 0.62, 5.88], [0.55, 8.74, 1.85], [5.3, 2.61, 3.25], [9.23, 9.19, 2.67], [5.36, 7.15, 6.34], [1.83, 3.7, 3.27], [1.19, 10.54, 5.37], [2.93, 4.79, 7.44], [7.16, 8.59, 6.29], [3.54, 8.38, 7.06], [10.41, 7.64, 1.45], [5.4, 1.39, 8.93], [11.38, 0.56, 2.02], [5.33, 10.64, 11.6], [1.59, 7.4, 3.51], [5.94, 0.73, 0.69], [3.15, 1.88, 9.78], [4.33, 2.38, 1.13], [5.82, 1.89, 6.71], [9.66, 9.69, 9.8], [9.5, 2.51, 8.65], [11.85, 7.58, 7.95], [8.47, 9.92, 7.73], [11.27, 3.82, 9.66], [0.9, 3.67, 7.79], [3.41, 10.45, 8.15], [1.56, 6.76, 10.42], [11.72, 9.85, 8.66]]}}, "density": {"method": "It's an input.", "g_per_cm3": 2.29}, "pressure": {"method": "The static pressure at that density, in r²SCAN+rVV10 by our DFT code.", "known_error": "It was within 1.5 GPa of VASP's in 19 films. It depends on the quench, and isn't a prediction of a deposited film's stress.", "gpa": 1.5}, "thermal_conductivity": {"method": "Calculated by the harmonic theory of Allen and Feldman, in r²SCAN+rVV10 without spin, by our plane-wave PAW DFT code. That relaxed the cell's atoms again at its volume, to 0.003 eV/Å, and found its force constants by perturbation theory, at 500 eV and the k-point (¼, ¼, ¼). They were interpolated to 4×4×4 wavevectors. The long-ranged forces of the Born charges are left out in this cell, where the filled and empty levels at that k-point, which may be a defect's, lie within 0.5 eV, and the levels there are smeared by 0.05 eV. A mode's diffusivity sums its couplings to the others by the heat flux, and we gave that sum's delta function a Gaussian's standard deviation of 1.2 meV, which is four spacings of the lower half of the modes. The modes have Bose–Einstein statistics, and the structure is frozen at every temperature. Anharmonicity, the long free paths of sound waves, any electrons' heat and a film's interfaces are left out.", "known_error": "It failed its check, and can read far too low. For 17 films of silicon nitride, silicon and carbon at room temperature, it gave a median 0.7 of the measured value, and 0.4 to 1.0 for eight in ten. It told them apart no better than one constant does. Hydrogenated silicon came out at a third of the measured value, and a bulk diamond-like carbon at under a tenth. Three carbon films read 0.8 to 1.5 at room temperature, and 0.4 to 0.9 at 100 K.", "cautions": ["Some of these results are doubtful; see the notes after them."], "at_300_k_w_per_m_k": 0.693, "along_x_y_and_z_at_300_k_w_per_m_k": [0.678, 0.694, 0.708], "by_temperature_w_per_m_k": {"100 K": 0.408, "150 K": 0.541, "200 K": 0.618, "250 K": 0.664, "300 K": 0.693, "400 K": 0.726, "500 K": 0.742, "600 K": 0.752}, "notes_on_the_results": {"cautions": ["In this cell, halving or doubling the Gaussian changes the value at 100 K by 11%."]}}, "run_times": ["r²SCAN+rVV10 relaxation, perturbation theory and Allen–Feldman sums in our DFT code (109 atoms): 678 s on 16 vCPUs (AMD EPYC)."]}